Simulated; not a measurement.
{"formula": "DyYCu2O2Se2", "space_group": "P4mm", "property": "band gap", "method": {"name": "HSE06, without phonons or spin–orbit coupling", "program": "our DFT code", "known_error": "In our tests on 80 compounds of Cu or Ag, HSE06 missed the measured gap by 0.35 eV on average, and was usually too narrow."}, "notes": ["Real 4f levels can lie within the gap, and absorb light below it.", "The remaining notes are on the crystal's structure and ground state.", "Dy is calculated as trivalent, with its 4f electrons held in the core, so their moment and levels are left out. Its PAW file is pslibrary's, regenerated with an added f projector that was set by agreement with VASP."], "structure": {"cell": {"a": 3.866, "c": 8.733}, "sites": [["Dy", "1a", 0, 0, 0], ["Y", "1b", 0.5, 0.5, 0.2561], ["Cu", "2c", 0.5, 0, 0.6291], ["O", "2c", 0.5, 0, 0.1279], ["Se", "1a", 0, 0, 0.4467], ["Se", "1b", 0.5, 0.5, 0.8105]], "relaxed_in": "r²SCAN", "starting_structure": "a calculated one from the Open Quantum Materials Database"}, "values": {"band_gap_eV": 2.42, "gap_type": "direct", "valence_top_at": "Γ", "conduction_bottom_at": "Γ", "least_direct_gap_eV": 2.42}, "ground_state": {"method": "r²SCAN", "program": "our DFT code", "energy_above_hull_meV_per_atom": 12, "band_gap_eV": 1.75, "magnetic_order_without_4f_moments": "none"}, "run_times": {"this_property": ["Our DFT code, HSE06 single point with band energies (8 atoms, 72 k-points, bands at 2 k-points): 36 s on 16 vCPUs (Intel Xeon)."]}}